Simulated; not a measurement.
{"formula": "ScCrN2", "space_group": "R-3m", "property": "Raman spectrum", "method": {"name": "harmonic modes at Γ, from force constants by displacements in r²SCAN, and Raman tensors by perturbation theory in PBEsol, with Placzek's formula for a powder's areas at 532 nm and 300 K, off resonance", "program": "The DFT code, with our own scripts for the modes, their symmetries and their areas", "known_error": "In our tests on 11 magnets with a gap, ten of them with a U, half of 62 measured Raman lines were met within 1.2%, and nine in ten within 3.8%."}, "notes": ["Strongest means of largest area. Widths aren't calculated, and a narrow line may stand taller.", "At third order the DFT code takes a magnet only in a GGA without a U, whose gap is usually far too narrow, and the response may then be several times too large. So the lines' areas, the permittivity and any longitudinal frequency are unsettled, and nothing that rests on them counts as a value.", "Only a few kinds of bond are examined in naming a mode's motion, so it may also stretch others.", "The magnetic order has less symmetry than the atoms, and the modes are averaged over its domains, so any splitting that it causes is left out.", "Scattering by magnons is left out.", "The remaining notes are on the crystal's structure and ground state.", "r²SCAN can choose the wrong magnetic order, or give one to a crystal that really has none."], "caution": "Some of these results are doubtful; see the notes after them.", "values": {"lines_allowed_by_symmetry": 2, "strongest_line_cm-1": null, "strongest_line_percent_of_area": null, "strongest_line_efficiency_1e-9_per_cm_per_sr": null, "total_efficiency_1e-9_per_cm_per_sr": null, "lines": [{"frequency_cm-1": 532, "symmetry": "Eg", "area_percent_of_strongest": null, "kinetic_energy_and_motion": "N 100%; stretches Cr–N and Sc–N"}, {"frequency_cm-1": 664, "symmetry": "A1g", "area_percent_of_strongest": null, "kinetic_energy_and_motion": "N 100%; stretches Sc–N and Cr–N"}], "optical_modes_by_where_symmetry_allows_them": {"Raman": "A1g + Eg", "infrared": "2A2u + 2Eu"}, "mean_electronic_permittivity_in_PBEsol": null}, "structure": {"cell": {"a": 3.064, "c": 14.709}, "sites": [["Sc", "3a", 0, 0, 0], ["Cr", "3b", 0, 0, 0.5], ["N", "6c", 0, 0, 0.2449]], "relaxed_in": "r²SCAN", "starting_structure": "a calculated one from the Alexandria database"}, "ground_state": {"method": "r²SCAN", "program": "dft", "energy_above_hull_meV_per_atom": 0, "magnetic_order": "antiferromagnetic"}, "notes_on_the_results": {"notes": ["By the unsettled areas, the line of largest area, at 664 cm⁻¹ and of symmetry A1g, has an efficiency of 14392 × 10⁻⁹ per cm and steradian, and 95% of the area of all the lines. Together, they have 15134 × 10⁻⁹ per cm and steradian.", "In the vibration at 664 cm⁻¹, with the largest move of an atom taken as 0.1 Å, the first-order changes of length include +0.05 Å for Cr–N (2.11 Å long) and −0.06 Å for Sc–N (2.20 Å long).", "With a least direct gap of only 0.83 eV in PBEsol, the Raman strengths are rough, and in our test a gap of 1.2 eV gave ZnO the wrong strongest line. They grow fast as a gap narrows, so any error in the gap shows in them, and a laser of 2.33 eV that is near the real gap, or above it, gives other strengths, by resonance.", "A separate calculation of its harmonic spectrum, by frozen waves, found no imaginary mode at its own wavevectors.", "The remaining notes are on the crystal's structure and ground state.", "A non-collinear magnetic order, of which none was calculated, is likely to be lower.", "In its magnetic order, a distortion shifts atoms by up to 0.04 Å, which is averaged out in the structure that is given.", "Without a U, the gap in r²SCAN of a compound with moments on an open d shell can be several times too narrow."]}, "run_times": {"this_property": ["r²SCAN finite-difference Γ-point phonons with their ground state (16 atoms, 5×5×5 k-mesh, spin-polarised): 2.8 min on 16 vCPUs (AMD EPYC).", "PBEsol single point (16 atoms, 60 k-points, spin-polarised): 21 s on 4 vCPUs (Intel Xeon).", "PBEsol single point (16 atoms, 216 k-points, spin-polarised): 16 s on 16 vCPUs (Intel Xeon).", "PBEsol DFPT Raman tensors and χ⁽²⁾ with their ground state (16 atoms, 100 k-points, 1,440-point k-mesh for the field's response in a reduced basis, spin-polarised): 2.2 h on 32 vCPUs (Intel Xeon).", "PBEsol single point with band energies, 2 runs (16 atoms, 216 k-points, spin-polarised): 13 s (bands at 15 k-points) and 23 s (bands at 234 k-points) on 16 vCPUs (Intel Xeon).", "Together these used 72 vCPU-hours."]}}